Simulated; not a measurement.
{"formula": "AgCrSe2", "space_group": "R3m", "property": "magnetic ordering temperature, exchange couplings and magnons", "method": {"name": "r²SCAN fit to collinear orders' energies, with a classical Monte Carlo", "program": "The DFT code and UppASD 6.0.2", "known_error": "On insulators in our tests, it came within a quarter of the measured ordering temperature for 8 of 17, and was mostly too high."}, "notes": ["The couplings are from the energies of collinear orders, with the relaxed crystal held. 14 runs were made, in cells of up to 16 atoms. The k-meshes have 60 to 128 points.", "The Curie–Weiss temperature is much rougher than an ordering temperature, and can have the wrong sign where couplings compete.", "A coupling's neighbours are the number of such pairs that an atom of its first site has, on average.", "With the same couplings, quantum spins S would have mean-field and Curie–Weiss temperatures (S + 1)/S times as large as these classical ones.", "For Cr, Mn, Fe and Ni, r²SCAN's couplings are about 1.2 to 2.2 times too strong (judging by Alaei et al., arXiv:2504.15764). Classical spins order too low, which partly hides that in the temperature.", "The remaining notes are on the crystal's structure and ground state.", "A crystal with this formula and space group has been made, but this one began from another, predicted structure, and needn't have the same arrangement of atoms.", "r²SCAN can choose the wrong magnetic order, or give one to a crystal that really has none."], "caution": "Some of these results are doubtful; see the notes after them.", "values": {"curie_temperature_K": 73, "mean_field_temperature_K": 191, "curie_weiss_temperature_K": 191, "model_keeps_the_order": true, "magnon_bandwidth_meV": 57, "mean_spins_with_what_they_induce_μB": {"Cr": 3.0}, "chief_couplings": [{"pair": "Cr–Cr", "distance_Å": 3.71, "neighbours": 6, "J_meV": 8.6}, {"pair": "Cr–Cr", "distance_Å": 6.42, "neighbours": 6, "J_meV": 2.0}, {"pair": "Cr–Cr", "distance_Å": 7.42, "neighbours": 6, "J_meV": -2.4}]}, "measured": ["Measured: Curie-Weiss temperature 75 K (from the magnetic susceptibility, on a single crystal)."], "structure": {"cell": {"a": 3.708, "c": 20.173}, "sites": [["Ag", "3a", 0, 0, 0], ["Cr", "3a", 0, 0, 0.1649], ["Se", "3a", 0, 0, 0.5681], ["Se", "3a", 0, 0, 0.7625]], "relaxed_in": "r²SCAN", "starting_structure": "a calculated one from the Alexandria database"}, "ground_state": {"method": "r²SCAN", "program": "dft", "energy_above_hull_meV_per_atom": 44, "magnetic_order": "ferromagnetic"}, "notes_on_the_results": {"notes": ["They are fitted to E = −Σ J e·e over pairs of unit vectors, so a positive J favours parallel spins. There are 4 couplings, out to 7.4 Å, which take in those of longer bonds. Of the couplings, 1 is too small to tell from none, and taken as none. The fit misses the energies by 1.5 meV per spin, where those energies span 45 meV per spin. So large a misfit could hide weak couplings that matter, so the results are rough.", "All of one atom's couplings add up to: Cr +49.4 meV.", "In the model this order is stable against every small turn, so no spiral, canting or other order lies lower.", "In one direction its order has next to no stiffness, since its layers or chains are hardly coupled or since couplings cancel, and a lone layer or chain of such spins never quite orders. So the Monte Carlo's figure is only an estimate: the temperature at which the order spreads across the finite sample that was simulated, or across one of its layers. Whether and where the real crystal orders would depend on its anisotropy and on quantum fluctuations, which are left out.", "The magnons are from linear spin-wave theory without anisotropy, and some spins twist almost freely, at least in one direction, so no stiffness is given for the long waves.", "The remaining notes are on the crystal's structure and ground state.", "The crystal lies 44 meV per atom above another structure of this formula, a measured one (COD 9012117) in space group R3m too but with its atoms arranged differently.", "Without a U, the gap in r²SCAN of a compound with moments on an open d shell can be several times too narrow."]}, "run_times": {"this_property": ["r²SCAN single point, 6 runs (8 atoms, spin-polarised): from 16 s to 30 s (both of those: 128 k-points) on 4 vCPUs (AMD EPYC), summing to 2.4 min.", "r²SCAN single point, 8 runs (16 atoms, spin-polarised): from 12 s to 23 s (both of those: 60 k-points) on 16 vCPUs (AMD EPYC), summing to 2.4 min.", "UppASD, classical Heisenberg Monte Carlo temperature scan with the model's ground state and spin waves (1 spin and 9 couplings per cell, supercells of some thousands of spins): 44 s on 16 vCPUs (AMD EPYC).", "Together these used 60 vCPU-minutes."]}}